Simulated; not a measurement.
{"formula": "ZrSe2", "space_group": "P-3m1", "property": "the optical frequencies, with the atoms that move in each", "method": {"name": "lattice dynamics at Γ, starting from the crystal as relaxed in rVV10", "program": "VASP 6.6.1", "run_in": "rVV10", "as_run": ["VASP calculated the vibrations at Γ from displacements in rVV10, for the relaxed crystal."], "in_general": "The harmonic frequencies at the zone centre of the primitive cell are calculated in the ground state's own method and magnetic order, for a metal or an insulator. They leave out the longitudinal shift, anharmonicity and the rest of the zone, so they can't show that a crystal is stable. Against 15 or more crystals' measurements, r²SCAN's and HSE06's highest frequency was typically 2 or 3% off, more if soft. Our DFT code gives the force constants, or VASP the forces on displaced atoms, from which our own scripts take them. The scripts impose the crystal's symmetry and the acoustic sum rule, and find the modes."}, "notes": ["VASP calculated the vibrations at Γ from displacements in rVV10, for the relaxed crystal."], "structure": {"cell": {"a": 3.826, "c": 6.19}, "sites": [["Zr", "1a", 0, 0, 0], ["Se", "2d", "1/3", "2/3", 0.2586]], "relaxed_in": "rVV10", "starting_structure": "a calculated one from the Materials Project"}, "values": {"lowest_optical_vibration_at_Γ_in_cm⁻¹": 87, "highest_vibration_at_Γ_without_the_longitudinal_shift_in_cm⁻¹": 234}, "notes_on_the_results": {"notes": ["Optical vibrations at Γ in cm⁻¹, each with the element that has the largest share of its kinetic energy: 87 (×2, 63% Zr), 138 (×2, 100% Se), 187 (100% Se), 234 (63% Zr). In a polar crystal these are the transverse frequencies.", "Each element's frequency in cm⁻¹, if one of its atoms moved in every primitive cell, all in step, with the other atoms held, as a root mean square over sites and directions: Zr 121 and Se 128. That leaves out the forces between an atom and its own copies, the nearest 3.8 Å away, so an atom that moved alone could be far faster. The root mean square of all the frequencies at Γ, with the three acoustic ones as zero, is 126 cm⁻¹."]}, "run_times": {"this_calculation": ["VASP, rVV10 forces in one displaced cell for Γ phonons, 4 runs (3 atoms, 320 k-points): 36 to 41 s each on 16 vCPUs (AMD EPYC), summing to 2.5 min."]}}